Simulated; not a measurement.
{"formula": "NiAg2Au8", "space_group": "C2/m", "property": "relaxed structure and formation energy", "method": {"name": "r²SCAN", "program": "dft", "known_error": "On magnetic metals in our tests, it missed measured formation enthalpies by 0.08 eV per atom and volumes by 2% on average. Its competing phases and elements may have used any of our builds. Put on one zero, their energies agreed within 0.13 meV per atom in nine of ten, but about one magnetic run in fifty ended in another state."}, "notes": ["A learned potential took the relaxation's first steps, and DFT finished it. No distortion of lower symmetry was looked for, except any that an order of spins or orbitals brings, so the crystal may be unstable against one.", "The values with spin–orbit coupling rest on a further run, with no atom moved and the spins started along c. All the others leave it out.", "The hull is built from a list of measured and predicted phases of these elements, in the same method. Most of those were relaxed by a learned potential and then loosely by DFT, which in a few left the potential's cell as it was.", "In our tests the cohesive energies of 22 transition metals missed by 0.4 eV per atom on average, and a compound carries its elements' errors in proportion.", "The states at the Fermi level are averaged over about 0.1 eV.", "A label such as Au1 counts that element's sites, in the structure's order.", "The formation energy is relative to ferromagnetic fcc Ni, fcc Ag and fcc Au.", "Our list of phases has no other structure of this formula, so none was compared."], "caution": "Some of these results are doubtful; see the notes after them.", "structure": {"cell": {"a": 14.672, "b": 4.08, "c": 6.415, "beta": 104.98}, "sites": [["Ni", "2a", 0, 0, 0], ["Ag", "4i", 0.275, 0, 0.3648], ["Au", "4i", 0.0892, 0, 0.4404], ["Au", "4i", 0.1774, 0, 0.908], ["Au", "4i", 0.3653, 0, 0.8242], ["Au", "4i", 0.4567, 0, 0.2654]], "relaxed_in": "r²SCAN", "before_relaxation": {"source": "a calculated one from the Alexandria database", "space_group": "C2/m", "cell": {"a": 14.848, "b": 4.101, "c": 6.551, "beta": 105.47}, "sites": [["Ni", "2a", 0, 0, 0], ["Ag", "4i", 0.2746, 0, 0.3644], ["Au", "4i", 0.0892, 0, 0.4421], ["Au", "4i", 0.178, 0, 0.9093], ["Au", "4i", 0.3665, 0, 0.8246], ["Au", "4i", 0.4563, 0, 0.2654]]}}, "values": {"formation_energy_eV_per_atom": 0.003, "energy_above_hull_meV_per_atom": 47, "cohesive_energy_eV_per_atom": 3.43, "band_gap_eV": 0.0, "states_at_fermi_level_per_eV_per_atom": 0.37, "unenhanced_sommerfeld_coefficient_mJ_per_K2_per_mol_of_atoms": 0.88, "density_g_per_cm3": 16.57, "volume_Å3_per_atom": 16.86, "magnetic_order": "antiferromagnetic", "kind_of_order_is_decided_in_this_method": false, "net_moment_μB_per_formula_unit": 0.0, "formation_energy_with_spin_orbit_eV_per_atom": -0.001, "band_gap_with_spin_orbit_eV": 0.0, "states_at_fermi_level_with_spin_orbit_per_eV_per_atom": 0.38, "dimensions_of_bonding": 3, "is_polar": false, "nearest_neighbours_Å": {"Ni–Au": 2.79, "Au–Au": 2.8, "Ag–Au": 2.89}, "neighbours": {"Ni": "12 Au at 2.79 to 2.86 Å [cuboctahedron]", "Ag": "10 Au at 2.89 to 2.93 Å and 2 Ag at 2.89 Å [cuboctahedron]", "Au1": "1 Ni at 2.79 Å, 8 Au at 2.84 to 2.97 Å and 3 Ag (1 at 2.89 and 2 at 2.90 Å) [cuboctahedron]", "Au2": "1 Ni at 2.81 Å, 8 Au at 2.84 to 2.97 Å and 3 Ag (2 at 2.89 and 1 at 2.91 Å) [cuboctahedron]", "Au3": "7 Au at 2.80 to 2.94 Å, 2 Ni at 2.86 Å and 3 Ag (1 at 2.90 and 2 at 2.93 Å) [cuboctahedron]", "Au4": "9 Au at 2.80 to 2.97 Å, 2 Ni at 2.83 Å and 1 Ag at 2.90 Å [cuboctahedron]"}, "lowest_mixture_of_other_formulas": [{"formula": "AgAu3", "space_group": "Pm-3m", "share_of_atoms": 0.582, "formation_energy_eV_per_atom": -0.06, "structure_is_from": "the Materials Project"}, {"formula": "AgAu8", "space_group": "I4/mmm", "share_of_atoms": 0.327, "formation_energy_eV_per_atom": -0.028, "structure_is_from": "Alexandria"}, {"formula": "Ni", "share_of_atoms": 0.091}], "energy_above_that_mixture_meV_per_atom": 47}, "notes_on_the_results": {"notes": ["The magnetic order is undecided, since the lowest states are too close to rank with confidence. Only some starts reach its moments, and DFT often gives such a metal moments that the real one lacks, so this one's may not be real."]}, "run_times": {"relaxation_and_ground_state": ["The learned potential PET-OMat, first guess at the structure, which DFT may not use (11 atoms): 11 s on 4 vCPUs (AMD EPYC).", "r²SCAN single point, 6 runs (11 atoms): from 30 s (200 k-points, light settings) to 92 s (72 k-points, spin-polarised) on 4 vCPUs (Intel Xeon), summing to 4.7 min.", "r²SCAN single point, 11 runs: from 11 s (11 atoms, 200 k-points, spin-polarised, light settings) to 87 s (22 atoms, 288 k-points, spin-polarised) on 16 vCPUs, summing to 5.7 min.", "r²SCAN relaxation, 5 runs (5 steps): from 15 s (11 atoms, 225 k-points) to 4.1 min (22 atoms, 288 k-points, spin-polarised) on 16 vCPUs, summing to 5.9 min.", "r²SCAN single point with band energies (22 atoms, 288 k-points, bands at 373 k-points, spin-polarised): 3.9 min on 16 vCPUs (AMD EPYC).", "r²SCAN single point with density of states (22 atoms, 4×4×4 k-mesh, 8×8×8 k-mesh for the density of states, spin-polarised): 2.2 min on 16 vCPUs (Intel Xeon).", "r²SCAN+SOC single point with density of states (22 atoms, 4×4×4 k-mesh, 8×8×8 k-mesh for the density of states): 9.6 min on 16 vCPUs (Intel Xeon).", "Together these used 7.6 vCPU-hours."]}}